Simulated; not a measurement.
{"formula": "Y2Sc", "space_group": "I4/mmm", "property": "orbital make-up of the electronic states", "method": {"name": "r²SCAN, with Löwdin's projections of the states", "program": "our DFT code", "known_error": "In our tests on 61 crystals, our DFT code and VASP agreed within 0.05 eV on a centre and 1 point on a share nine times in ten, but another choice of orbitals often changes a share by 10 to 60% of itself, and typically moves a centre by 0.1 eV, or by 0.3 for an early metal's d and 0.7 for a metal's p."}, "notes": ["Our DFT code projects the states on free atoms' orbitals, made orthogonal by Löwdin's method, and our own script averages over energy, so counts and shares are approximate.", "A shell's centre is the mean energy of the middle 80% of its filled states, over all its element's atoms, and its marks are the means around their 10% and 90% points. Its count includes its share of the bonds, so a formally empty shell has one too.", "Energies are from the Fermi level, and states are counted down to −17 eV. A shell may have gaps between its marks, so its centre is a mean and needn't be a level. Weight in a distant band can pull a mark far out, and the centre too.", "Densities of states are of both spins, and are converged to about 5%, except beside narrow peaks and in dips. Those at the Fermi level are averaged over about 0.1 eV, so beside a steep edge they take in its tail.", "The rest of the states lies in shells that aren't named, such as most elements' outer s, or in no orbital, as between the atoms. Most metals' empty p shells aren't projected on, so their neighbours' counts and shares take in part of that weight.", "The d shells of Y and Sc are wide enough to take in part of the neighbours' states, so their weight in the filled states and at the Fermi level can be too high.", "The remaining notes are on the crystal's structure and ground state.", "r²SCAN can give a metal moments that are too large, or that the real one lacks, and can choose the wrong order."], "values": {"filled_shells": {"Y 4d": {"electrons_per_atom": 2.2, "centre_eV": -0.93, "lower_mark_eV": -2.1, "upper_mark_eV": -0.2}, "Sc 3d": {"electrons_per_atom": 1.7, "centre_eV": -0.81, "lower_mark_eV": -1.8, "upper_mark_eV": -0.2}}, "states_at_the_fermi_level_per_eV_per_atom": 1.06, "mean_states_per_eV_per_atom_in_ranges_from_the_fermi_level": {"−1.5 to 0 eV": 1.25, "−0.3 to 0 eV": 1.07, "0 to 0.3 eV": 1.0, "0 to 1.5 eV": 1.62}, "shares_at_the_fermi_level_percent": {"Y 4d": 51, "Sc 3d": 32, "the rest": 17}, "states_at_the_fermi_level_per_eV_per_atom_of_its_element": {"Y 4d": 0.8, "Sc 3d": 1.02}}, "structure": {"cell": {"a": 3.634, "c": 13.971}, "sites": [["Y", "4e", 0, 0, 0.3365], ["Sc", "2a", 0, 0, 0]], "relaxed_in": "r²SCAN", "starting_structure": "a calculated one from the Alexandria database"}, "ground_state": {"method": "r²SCAN", "program": "our DFT code", "energy_above_hull_meV_per_atom": 74, "magnetic_order": "ferromagnetic"}, "notes_on_the_results": {"notes": ["Within 1.5 eV of the Fermi level the density of states, per eV and atom and averaged over about 0.1 eV, is highest (2.89) at +1.20 eV. Within 1.5 eV of the Fermi level it is lowest (0.81) at the lower end of that range.", "The remaining notes are on the crystal's structure and ground state.", "Another structure of this formula, one from Alexandria in space group C2/m, lies 41 meV per atom below the crystal."]}, "run_times": {"this_property": ["Our DFT code, r²SCAN single point with density of states (3 atoms, 10×10×10 k-mesh, 19×19×19 k-mesh for the density of states, spin-polarised): 19 s on 16 vCPUs (Intel Xeon)."]}}